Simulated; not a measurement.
{"guest": "P", "face": "NiSi(010)", "about": "P on the face and between the atoms under it. That bears on whether it gathers at the face of a growing film of NiSi, or is buried in it. The face was cut from the crystal with a = 5.16, b = 3.36, c = 5.60 Å, with Ni and Si outermost.", "coverage": "1 P atom in the cell, or 1.7 on each nm²", "method": "Plane-wave PAW DFT in VASP 6.6.1, with its usual datasets at 450 eV. rev-vdW-DF2 made the structures, from the proposals of the learned potential PET-MAD. RPBE, BEEF-vdW and r²SCAN+rVV10 are single points on those, with all lengths scaled to each one's own lattice. The face is an ideal one, in a small cell with no other defect, and energies are electronic unless they say otherwise. The slab is Ni28Si28, 10.0 Å thick with its lowest 16 atoms held, in a cell of 0.58 nm² by 23.6 Å. Its k-mesh is 3×3 for structures and 5×5 for energies, which are extrapolated from a Gaussian smearing of 0.2 eV, and have a dipole correction. The slab's runs have no spin, and each state was tested for a magnet from one start in rev-vdW-DF2. Against rev-vdW-DF2's, lengths are +1.0% in RPBE, +0.5% in BEEF-vdW, -0.8% in r²SCAN+rVV10. A depth is measured from the surface that a ball of radius 4 Å traces as it rolls over the film's nuclei. An atom is on the face where that is negative, shallow down to 2.15 Å, and deep from there to 4.3 Å.", "search": "PET-MAD relaxed 183 starts of the atom, on the face and under it, and found 7 minima that leave the other atoms on their sites. DFT relaxed the lowest few of each zone. A zone's state is the lowest that ended there. Any structure in which whole planes of the film had slid was set aside, even if lower, since these values are for the unfaulted film.", "known_errors": ["Our check against measurements, mostly quoted ones, had only lone atoms in pure metals, with no halogen and only two on a lattice site. It added the interstitials' zero-point energies. For the deepest H's energy against the enthalpy of solution in the bulk, in 14 cases (H), rev-vdW-DF2 was off by a mean 0.11 eV (24% of their mean size), and by 21% in the changes between them, which met our mark. The first figure is 42% in RPBE, 52% in BEEF-vdW and 23% in r²SCAN+rVV10. For the face's state against the deepest, beside the enthalpy of segregation, in 15 cases (C, S, Si and H), rev-vdW-DF2 was off by a mean 0.29 eV (23% of their mean size), and by 56% in the changes between them, which missed our mark. The first figure is 25% in RPBE, 25% in BEEF-vdW and 30% in r²SCAN+rVV10. Those on a lattice site were off by 0.70 eV (50%) and 0.75 eV (79%), against measurements that we had marked beforehand as weak.", "In random samples, the differences between a case's states and tops moved by a mean 0.01 eV (1% of their mean size) and at most 0.10 eV, in 174 cases, with two more k-points each way in rev-vdW-DF2. Lone atoms' formation energies then moved by a mean 0.01 eV (1% of their mean size) and at most 0.14 eV, in 171 cases. The Bader charges' grid wasn't tested.", "Our DFT code, a second code with its own datasets, differed on the energies between states and tops by a mean 0.02 eV (1% of their mean size) and at most 0.14 eV, in 122 cases, and in r²SCAN+rVV10 by a mean 0.02 eV (1% of their mean size) and at most 0.15 eV, in 122 cases. It didn't repeat the formation energies.", "On lattice sites, a larger slab moved those differences in rev-vdW-DF2 by a mean 0.11 eV (13% of their mean size) and at most 0.53 eV, in 18 cases, and the formation energies by a mean 0.09 eV (5% of their mean size) and at most 0.59 eV, in 20 cases.", "Between the atoms, a larger slab moved those differences in rev-vdW-DF2 by a mean 0.08 eV (4% of their mean size) and at most 0.37 eV, in 9 cases, and the formation energies by a mean 0.05 eV (4% of their mean size) and at most 0.20 eV, in 9 cases.", "With three times the starts, on the same potential, 1 of 119 states and 1 of 15 tops were new or over 0.05 eV lower."], "states": {"on the face": {"formation_energy_eV": {"from": "PH3 less 3/2 H2, in the gas", "rev-vdW-DF2": -1.43, "RPBE": -1.06, "BEEF-vdW": -1.35, "r²SCAN+rVV10": -1.47, "range": "0.41 eV, 31% of their mean size", "signs": "agree"}, "in_rev-vdW-DF2": {"depth_Å": -1.71, "height_over_the_clean_face's_outermost_atoms_Å": 1.27, "nearest_neighbours_Å": {"Si": [2.22, 2.27], "Ni": [2.26]}, "bader_charge_e": -0.85, "largest_move_of_a_film_atom_Å": 0.17, "strain_energy_of_the_film_without_its_guests_on_the_structures_mesh_eV": 0.13, "wavenumbers_cm-1": "205 282 323", "it_and_its_neighbours_Å": "P 0.00 0.00 1.27; Si 1.48 1.17 0.10; Ni 1.34 -1.25 -0.06; Si -1.83 0.51 0.03"}}, "shallow": "No minimum was found that leaves the other atoms on their sites. DFT's starts there ended 2 with one of the film's atoms moved by over 1.5 Å. The lowest structure at that depth, with one of the film's atoms moved by over 1.5 Å, lies +0.89 eV from the state on the face, in rev-vdW-DF2 on the structures' mesh.", "deep": "No minimum was found that leaves the other atoms on their sites. DFT's starts there ended 1 with one of the film's atoms moved by over 1.5 Å and 2 below the deep zone. The lowest structure at that depth, with one of the film's atoms moved by over 1.5 Å, lies +1.17 eV from the state on the face, in rev-vdW-DF2 on the structures' mesh."}, "run_times": ["rev-vdW-DF2 single points on a crystal at several volumes in VASP (8 atoms): 1,259 s on 16 vCPUs (AMD EPYC).", "RPBE single points on a crystal at several volumes in VASP (8 atoms): 200 s on 16 vCPUs (AMD EPYC).", "BEEF-vdW single points on a crystal at several volumes in VASP (8 atoms): 592 s on 16 vCPUs (AMD EPYC).", "r²SCAN+rVV10 single points on a crystal at several volumes in VASP (8 atoms): 719 s on 16 vCPUs (AMD EPYC).", "a search with the learned potential PET-MAD, 3 runs (56 to 57 atoms): 50 to 261 s each on 16 vCPUs (AMD EPYC, Intel Xeon).", "rev-vdW-DF2 relaxation of a slab in VASP, with the learned potential PET-MAD choosing the steps, 9 runs (56 to 57 atoms): 355 to 1,079 s each on 16 vCPUs (AMD EPYC, Intel Xeon).", "rev-vdW-DF2 single point on a slab in VASP, with Bader's charges by critic2, 2 runs (56 to 57 atoms): 396 to 837 s each on 16 vCPUs (AMD EPYC, Intel Xeon).", "RPBE, BEEF-vdW and r²SCAN+rVV10 single points on a slab in VASP, 2 runs (56 to 57 atoms): 1,999 to 3,807 s each on 16 vCPUs (AMD EPYC).", "rev-vdW-DF2 test for spin in VASP (56 atoms): 1,442 s on 16 vCPUs (AMD EPYC).", "rev-vdW-DF2 test for spin, force constants of a guest, and single point without it in VASP (57 atoms): 2,026 s on 16 vCPUs (AMD EPYC).", "rev-vdW-DF2 relaxation of a molecule, and its single points in four functionals, in VASP, 2 runs (2 to 4 atoms): 132 to 197 s each on 16 vCPUs (AMD EPYC)."]}